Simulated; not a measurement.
{"formula": "Co2FeGe", "space_group": "Fm-3m", "property": "plasma frequency and Fermi velocity", "method": {"name": "r²SCAN", "program": "The DFT code and BoltzTraP2 26.3.1", "known_error": "In our tests on 28 metals, its plasma frequencies missed the measured ones by 13% in the median and were mostly too high, most of all in the magnets Fe and FeSn, at 1.7 and 2.6 times the measured."}, "notes": ["BoltzTraP2 interpolated the bands from 145 irreducible k-points. The sums over the Fermi surface are at 300 K, without spin–orbit coupling. The plasma frequency is Drude's, unscreened. All electrons are taken to have one mean free path λ, which isn't calculated. Correlations that make electrons heavier are left out.", "These are the figures of the magnetic order that is given, and can change much with that order.", "The remaining notes are on the crystal's structure and ground state.", "r²SCAN can give a metal moments that are too large, or that the real one lacks, and can choose the wrong order."], "values": {"plasma_frequency_eV": 5.92, "rms_fermi_velocity_1e5_m_per_s": 10.1, "resistivity_times_mean_free_path_1e-16_ohm_m2": 14.3, "spin_polarisation_of_current_percent": 100}, "structure": {"cell": {"a": 5.703}, "sites": [["Co", "8c", 0.25, 0.25, 0.25], ["Fe", "4a", 0, 0, 0], ["Ge", "4b", 0.5, 0.5, 0.5]], "relaxed_in": "r²SCAN", "starting_structure": "a calculated one from the Materials Project"}, "ground_state": {"method": "r²SCAN", "program": "dft", "energy_above_hull_meV_per_atom": 0, "magnetic_order": "ferromagnetic"}, "notes_on_the_results": {"notes": ["The mean plasma frequency is 5.92 eV for the majority spin and 0.00 eV for the minority spin, which add in squares. In these sums the two spins have 0.15 and 0.00 states per eV and atom. With one relaxation time, the current's spin polarisation is 100%, in favour of the majority spin."]}, "run_times": {"this_property": ["r²SCAN single point with band energies, 3 runs (4 atoms, 17×17×17 k-mesh, spin-polarised): from 35 s (bands at 72 k-points) to 64 s (bands at 320 k-points) on 4 vCPUs (Intel Xeon), summing to 2.6 min.", "BoltzTraP2, band interpolation and Boltzmann transport, 2 runs (4 atoms, 5 bands): 13 s (145 irreducible k-points) and 16 s (72 irreducible k-points) on 4 vCPUs (AMD EPYC).", "Together these used 12 vCPU-minutes."]}}